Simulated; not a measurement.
{"series": "Ga on the Al site of amorphous Al₂O₃ in a stack of amorphous Al₂O₃ on amorphous InGa₃Zn₂O₈, by its depth at interface 1, amorphous InGa₃Zn₂O₈ under amorphous Al₂O₃", "what_changes": "its depth, and with it the local bonds and strain, and the potential of any built-in field, which in a glass is an accident of this small cell", "about": "These values are gathered from the members' own records, and the series may have further members that aren't given here. A pair of members is compared in the methods that have both. The methods disagree on it if two put it in opposite orders, each by more than any stated margin, and it's otherwise too close to tell if one is within that margin. Signs are counted likewise. A percentage is null where the mean size is within the margin. Agreement between methods doesn't show that they're right.", "quantities": [{"quantity": "the formation energy of charge 0, in eV, with atoms exchanged with their elements", "methods_and_checks": ["Plane-wave PAW DFT, with waves that fade out about a cutoff of 510 eV and end at 561, the one k-point (¼, ¼, ¼) and 0.01 eV of Gaussian smearing. The meta-GGA r²SCAN and the screened hybrid HSE06 each relaxed all the atoms, at a fixed lattice. Each cell is a periodic stack of 200 to 350 atoms or so, and a charge's images are corrected for in a model of layered dielectrics. Each charge has the lowest form that a search found near that site with the charge kept at the defect. Where a level lies outside the stack's gap, one of its charges is only metastable, and may lie several eV over a form that gives its carrier to the bands. A layer's band edges are calculated apart, in the same functional on a k-mesh, and lined up by the potential at its inner atoms. They are the bulk material's, and lack a thin layer's confinement, though a monolayer's are those of the lone sheet. A crystal's have r²SCAN's shift from spin–orbit coupling, which nothing else has, and a glass's lie in the tails of its bands. Against 10 measured levels of dangling bonds at Si and SiC under SiO₂, HSE06 was 0.58 eV off on average (28% of the gap). That failed our check, as it did no better between like cases than predicting no change. On Si its +1/0 levels were on average 0.31 eV too low (28%), and its 0/−1 levels 0.13 eV too high (12%). On SiC those of a C adatom over a second-layer C, which may not be the measured centre, were 2.01 eV too high (62%). Against 46 measured levels of main-group defects in bulk crystals, placed in the middle of such stacks' channels, HSE06 gave a value for 43, and was 0.13 eV off on average (7% of the gap). That missed our marks, but beat predicting no change between like cases. Against 24 measured levels of transition metals placed likewise, HSE06 was 0.18 eV off on average (13% of the gap). That passed our check. Against 9 measured levels in insulators, which are less surely assigned, HSE06 gave a value for 7, and was 0.54 eV off on average (8% of the insulator's calculated gap), mostly too low. That missed our marks, but beat predicting no change between like cases. Against 36 measured valence offsets at insulators, HSE06 was 0.73 eV off on average (36% of their size), mostly too low. That missed our marks, but beat predicting no change between like cases. HSE06's isotropic hyperfine couplings were a median of 22% from 9 measured ones. That missed our marks, but beat predicting no change between like cases."], "members": [{"member": "0.2 Å into the amorphous InGa₃Zn₂O₈ from interface 1, amorphous InGa₃Zn₂O₈ under amorphous Al₂O₃ (at Al149, which was bonded to five O)", "HSE06": 2.98, "HISS": 3.13, "r²SCAN": 3.04}, {"member": "0.8 Å into the amorphous Al₂O₃ from interface 1, amorphous InGa₃Zn₂O₈ under amorphous Al₂O₃ (at Al180, which was bonded to six O)", "HSE06": 2.98, "HISS": 3.11, "r²SCAN": 3.05}, {"member": "1.8 Å into the amorphous Al₂O₃ from interface 1, amorphous InGa₃Zn₂O₈ under amorphous Al₂O₃ (at Al182, which was bonded to four O)", "HSE06": 2.75, "HISS": 2.91, "r²SCAN": 2.82}, {"member": "5.1 Å into the amorphous Al₂O₃ from interface 1, amorphous InGa₃Zn₂O₈ under amorphous Al₂O₃ (at Al156, which was bonded to six O)", "HSE06": 3.18, "HISS": 3.34, "r²SCAN": 3.21}], "agreement": {"margin": 0.05, "all methods": {"on_each_member's_sign": {"agree": 4, "disagree": 0}, "on_each_pair's_order": {"agree": 5, "disagree": 0, "too_close_to_tell": 1}}, "HISS against HSE06": {"on_each_member's_sign": {"agree": 4, "disagree": 0}, "on_each_pair's_order": {"agree": 5, "disagree": 0, "too_close_to_tell": 1}, "mean_difference": 0.15, "mean_absolute_difference_as_percent_of_the_mean_size": 5.0, "mean_absolute_difference_in_changes_between_members_as_percent_of_their_mean_size": 7.8}, "r²SCAN against HSE06": {"on_each_member's_sign": {"agree": 4, "disagree": 0}, "on_each_pair's_order": {"agree": 5, "disagree": 0, "too_close_to_tell": 1}, "mean_difference": 0.0575, "mean_absolute_difference_as_percent_of_the_mean_size": 1.9, "mean_absolute_difference_in_changes_between_members_as_percent_of_their_mean_size": 10.1}}}]}